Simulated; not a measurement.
{"title": "N₂(g) → N₂*, at two neighbouring atoms of a step's edge (bare C and bare C) on otherwise H-covered 4H-SiC(0001) with bilayer steps", "sort": "addition to dangling bonds", "process": "epitaxy on 4H-SiC from the vapour, or its doping, pretreatment or contamination", "equation": "N₂(g) → N₂*", "surface": "H-covered 4H-SiC(0001) with bilayer steps: the face that ends in Si, with a strip of the top bilayer, four zigzag chains wide, that runs along ⟨11-20⟩ and repeats every eight. The slab is two atomic layers thinner between the strips. The site is at the edge that ends in atoms with one dangling bond each. At the other edge, a top atom of Si is bonded to the lower terrace, and one of C bears two H. The terraces are far narrower than an off-axis wafer's, and only one of the polytype's two sorts of bilayer is on top. Each dangling bond bears H, except at the reacting site. The site is two neighbouring atoms of a step's edge (C and C), which are bare. What it costs to uncover a site isn't counted. In the equation, * marks a group on the surface.", "molecules": ["nitrogen"], "series": [{"series": "addition to dangling bonds, as the face changes (reaction: N₂(g) → N₂*; crystal: 4H-SiC; cover of the other sites: H)", "what_changes": "the face", "here": "(0001) with bilayer steps, at two neighbouring atoms of a step's edge (bare C and bare C)"}, {"series": "addition to dangling bonds, as the reaction changes (crystal: 4H-SiC; face: (0001) with bilayer steps; cover of the other sites: H; at two neighbouring atoms of a step's edge (bare C and bare C))", "what_changes": "the reaction", "here": "N₂(g) → N₂*"}, {"series": "addition to dangling bonds, as the site changes (reaction: N₂(g) → N₂*; crystal: 4H-SiC; face: (0001) with bilayer steps; cover of the other sites: H)", "what_changes": "the site", "here": "at two neighbouring atoms of a step's edge (bare C and bare C)"}], "method": {"slab": "The slab has 6 atomic layers, and was built at the bulk's r²SCAN+rVV10 lattice constants. Its lowest two layers are held, as is the underside's ending of H. The top's reconstruction and cover were chosen, and weren't tested against others. For this record DFT relaxed all but the 96 held atoms of the slab's 222 (Si₈₀C₈₀H₆₂), in a periodic cell of 12.30 by 21.30 Å at 90° (2.62 nm²) that is 22.5 Å high.", "dft": "Plane-wave PAW DFT in our DFT code, with a cutoff of 510 eV (around which the plane waves fade out), the single k-point (0.25, 0.25), Gaussian smearing of 0.02 eV and a dipole correction. Each gas is one molecule in a box, at the same cutoff. Structures were converged on r²SCAN+rVV10's own forces, to 0.03 eV/Å unless a doubt says otherwise, by our optimiser, in which a learned potential only chooses the next point. Each energy is then a single point with a search for lower electronic states, magnetic ones included. The values in HSE06-D3(BJ), rev-vdW-DF2, RPBE and ωB97M-V are such single points on r²SCAN+rVV10's structures, and not those methods' own minima or saddles. RPBE has no dispersion term, so can put a state that dispersion binds, as it does a large adsorbed molecule, far too high.", "search": "Paths were searched with the potential PET-MAD (PET-MAD-S 1.6, learned from r²SCAN without spin), with D3(BJ) added. From 1 choice of reacting atoms it relaxed 95 poses with the bonds half made, tried to climb from 1 of them to saddles, and drove the bonds from 10 other starts, and found 10 paths, repeats included. One of the lowest paths was then tried in DFT. Each saddle has a negative curvature in DFT, and was followed down on both sides. A lower path, or another reaction altogether, may exist. Any barrier between the gas and the path's start wasn't searched for in DFT.", "zero_point_terms": "They are harmonic, from the vibrations of 12 atoms at and around the reacting bonds, with all the others held. Each is for r²SCAN+rVV10's own states, and needn't suit a method whose value is between others.", "warnings": "The optimiser's points go through the program's interface for dynamics, which can warn of a trajectory's energy whenever the search jumps to an unrelated structure. A real change of electronic state at a given structure shows against its single point, and is then listed as a doubt."}, "known_errors": ["This sort of step missed our check against measurements. Against the measured activation energy of acetylene's sticking on Si(001), with zero-point terms added and the lowest of our mechanisms, r²SCAN+rVV10 was 0.50 eV too low (311% of its size). On the same structures the error was 0.48 eV (302%) in HSE06-D3(BJ), 0.41 eV (255%) in rev-vdW-DF2, 0.01 eV (6%) in RPBE. An apparent activation energy of sticking is only a rough measure of the saddle's energy from the gas.", "In 94 random steps of this kind, a second search with two to four times the tries found a path more than 0.1 eV lower, or one with no barrier, in 6, where barriers averaged 1.0 eV. Six slower ones hadn't ended, and neither search can find a mechanism that wasn't among its routes.", "On our structures, mostly of non-metals, VASP's single points repeated 133 of r²SCAN+rVV10's barriers to 0.008 eV on average (1% of their mean size), and 159 reaction energies to 0.012 eV (1%). A finer k-mesh moved such values by under 0.01 eV on average (under 1%), and by 0.17 eV at most.", "Energies are electronic ones, extrapolated to no smearing, with no zero-point, thermal or entropy terms and no spin–orbit coupling. They hold for this slab and coverage, and the slab's size wasn't varied for this case."], "doubts": ["Some of these results are doubtful; see the notes after them."], "reacting_bonds": {"site_and_mechanism": "one N atom bonds to each site", "bonds_to_form": ["N223–C30", "N224–C31"]}, "outcome": "Two saddles were found on the path.", "values": [{"quantity": "barrier", "definition": "The energy of saddle 1 less that of the path's start. It's the path's largest rise from a minimum to a later saddle.", "eV": {"r²SCAN+rVV10": 1.07, "HSE06-D3(BJ)": 1.09, "rev-vdW-DF2": 0.91, "RPBE": 1.29}, "agreement": "The slab's 3 methods with dispersion span 0.18 eV, or 17% of r²SCAN+rVV10's value.", "zero_point_term_to_add_eV": {"r²SCAN+rVV10": -0.01}}, {"quantity": "saddle's energy from the gas", "definition": "The energy of saddle 1 less that of the reactants apart. It's negative where the saddle lies below the gas's level.", "eV": {"r²SCAN+rVV10": 0.95, "HSE06-D3(BJ)": 0.93, "rev-vdW-DF2": 0.79, "RPBE": 1.35}, "agreement": "The slab's 3 methods with dispersion agree on the sign, and span 0.16 eV, or 17% of r²SCAN+rVV10's value. RPBE, without dispersion, has the same sign as r²SCAN+rVV10.", "zero_point_term_to_add_eV": {"r²SCAN+rVV10": 0.01}}, {"quantity": "reverse barrier", "definition": "The energy of saddle 1 less that of intermediate 1. It's the largest such rise on the way back from the path's end.", "eV": {"r²SCAN+rVV10": 0.69, "HSE06-D3(BJ)": 0.75, "rev-vdW-DF2": 0.82, "RPBE": 0.77}, "agreement": "The slab's 3 methods with dispersion span 0.13 eV, or 19% of r²SCAN+rVV10's value.", "zero_point_term_to_add_eV": {"r²SCAN+rVV10": -0.11}}, {"quantity": "largest rise", "definition": "Each method's own largest rise from one state to a later one, between the reactants and the products, among the states that it calculated. In r²SCAN+rVV10 it's from the path's start to saddle 1.", "eV": {"r²SCAN+rVV10": 1.07, "HSE06-D3(BJ)": 1.09, "rev-vdW-DF2": 0.91, "RPBE": 1.35}, "agreement": "The slab's 3 methods with dispersion span 0.18 eV, or 17% of r²SCAN+rVV10's value.", "zero_point_term_to_add_eV": {"r²SCAN+rVV10": -0.01}}, {"quantity": "adsorption energy", "definition": "The energy of the path's start less that of the reactants apart. It's negative where the gas binds, before it reacts. Only places near the reacting sites were searched.", "eV": {"r²SCAN+rVV10": -0.12, "HSE06-D3(BJ)": -0.15, "rev-vdW-DF2": -0.12, "RPBE": 0.06}, "agreement": "The slab's 3 methods with dispersion agree on the sign, and span 0.03 eV, or 25% of r²SCAN+rVV10's value. RPBE, without dispersion, has the opposite sign to r²SCAN+rVV10.", "zero_point_term_to_add_eV": {"r²SCAN+rVV10": 0.01}}, {"quantity": "reaction energy", "definition": "The energy of the path's end less that of the reactants apart. It's negative where the step releases energy. The product is the minimum in which this path ends, and may not be the lowest.", "eV": {"r²SCAN+rVV10": 0.69, "HSE06-D3(BJ)": 0.52, "rev-vdW-DF2": 0.27, "RPBE": 1.0}, "agreement": "The slab's 3 methods with dispersion agree on the sign, and span 0.42 eV, or 61% of r²SCAN+rVV10's value. RPBE, without dispersion, has the same sign as r²SCAN+rVV10.", "zero_point_term_to_add_eV": {"r²SCAN+rVV10": 0.1}}], "rate_constants": {"about": "log₁₀ of rates in s⁻¹ over one saddle at one site, by harmonic transition-state theory. Each takes its method's energies, and r²SCAN+rVV10's quantum vibrations of the atoms that the zero-point terms cover, with those under 50 cm⁻¹ raised to that. The spread is that of the methods with dispersion. It isn't the whole error, since tunnelling, other paths, anharmonic motion and the other atoms' entropy are left out. None is given where a barrier is too low for the theory, or from a molecule that the method binds by under 3kT. They haven't been checked against measurements, and aren't rates of growth or etching.", "tables": [{"of": "From the gas over saddle 1. It's for a free site and an ideal gas at 1 Torr, and holds while adsorbed molecules mostly desorb again. None is given where they would mostly fill the site.", "rates": [{"celsius": 1100, "log10_per_second": {"r²SCAN+rVV10": -0.2, "HSE06-D3(BJ)": -0.1, "rev-vdW-DF2": 0.4, "RPBE": -1.6}, "spread_in_decades": 0.6}, {"celsius": 1350, "log10_per_second": {"r²SCAN+rVV10": 0.5, "HSE06-D3(BJ)": 0.5, "rev-vdW-DF2": 1.0, "RPBE": -0.8}, "spread_in_decades": 0.5}, {"celsius": 1600, "log10_per_second": {"r²SCAN+rVV10": 0.9, "HSE06-D3(BJ)": 1.0, "rev-vdW-DF2": 1.4, "RPBE": -0.1}, "spread_in_decades": 0.5}]}, {"of": "Backwards from intermediate 1 over saddle 1.", "rates": [{"celsius": 1100, "log10_per_second": {"r²SCAN+rVV10": 11.9, "HSE06-D3(BJ)": 11.7, "rev-vdW-DF2": 11.5, "RPBE": 11.7}, "spread_in_decades": 0.4}, {"celsius": 1350, "log10_per_second": {"r²SCAN+rVV10": 12.3, "HSE06-D3(BJ)": 12.1, "rev-vdW-DF2": 11.9, "RPBE": 12.1}, "spread_in_decades": 0.4}, {"celsius": 1600, "log10_per_second": {"r²SCAN+rVV10": 12.6, "HSE06-D3(BJ)": 12.4, "rev-vdW-DF2": 12.3, "RPBE": 12.4}, "spread_in_decades": 0.3}]}]}, "states": {"about": "All of these are r²SCAN+rVV10's, unless a key names another method. An atom's number is its place in the cell, and a bonded neighbour is any atom within about 1.3 times the sum of the covalent radii, which at a saddle can be a mere contact. Energies count from the surface before the step, with any arriving gas far away. An imaginary wavenumber is from DFT's curvature along a direction that the optimiser's model gave, so its size is a lower limit. Stiff vibrations are the harmonic ones above 1300 cm⁻¹, of the atoms around the reacting bonds alone. Bader's charges are left out where their basins were doubtful, and on a slab with covalent bonds between like atoms, where their signs can mislead. Löwdin's are on another scale, and are too positive by the electrons that their orbitals miss, as their mean shows. Atoms' moments are Hirshfeld's. A slab's gap and edges are those of the whole thin slab at its k-points, surface states and underside included, so they aren't the material's own. Those points omit Γ, so they can overstate even the slab's gap, and serve only to compare states. Where a molecule has no bound empty level, its LUMO is a state of its box. The dipole is the whole cell's, and is positive where its positive end is on top.", "in_order": [{"state": "the surface before the step", "is": "a minimum", "stiff_vibrations_per_cm": [2179, 2180, 2191], "bonded_neighbours_Å": {"C30": "Si15 1.84, Si14 1.85, Si46 1.85", "C31": "Si15 1.84, Si16 1.85, Si47 1.85"}, "loewdin_charges_e": {"C30": -0.78, "C31": -0.78, "mean of all atoms": 0.04}, "moments_muB": {"cell": 2.0, "C31": 0.61, "C30": 0.61, "Si15": 0.11}, "gap_eV": {"r²SCAN+rVV10": 1.62, "HSE06-D3(BJ)": 2.3}, "band_edges_from_the_vacuum_eV": {"r²SCAN+rVV10": {"highest_filled": -5.94, "lowest_empty": -4.33}, "HSE06-D3(BJ)": {"highest_filled": -6.32, "lowest_empty": -4.02}}, "dipole_e_Å": -2.42}, {"state": "the arriving gas", "is": "a molecule of N₂", "stiff_vibrations_per_cm": [2432], "bonded_neighbours_Å": {"N223": "N224 1.09", "N224": "N223 1.09"}, "loewdin_charges_e": {"N223": 0.1, "N224": 0.1, "mean of all atoms": 0.1}, "homo_lumo_gap_eV": {"r²SCAN+rVV10": 9.16, "HSE06-D3(BJ)": 10.84}}, {"state": "the path's start", "is": "a minimum", "energy_eV": -0.12, "lengths_Å": {"N223–C30": 5.23, "N224–C31": 3.38}, "stiff_vibrations_per_cm": [2178, 2180, 2192, 2425], "bonded_neighbours_Å": {"C30": "Si15 1.84, Si14 1.85, Si46 1.85", "C31": "Si15 1.84, Si16 1.85, Si47 1.85", "N223": "N224 1.09", "N224": "N223 1.09"}, "loewdin_charges_e": {"C30": -0.77, "C31": -0.78, "N223": 0.1, "N224": 0.1, "mean of all atoms": 0.04}, "moments_muB": {"cell": 2.0, "C31": 0.61, "C30": 0.61, "Si15": 0.11}, "gap_eV": {"r²SCAN+rVV10": 1.62, "HSE06-D3(BJ)": 2.3}, "dipole_e_Å": -2.41}, {"state": "saddle 1", "is": "a saddle", "energy_eV": 0.95, "lengths_Å": {"N223–C30": 4.4, "N224–C31": 1.64}, "imaginary_wavenumber_per_cm": 273, "stiff_vibrations_per_cm": [1861, 2182, 2195, 2202], "bonded_neighbours_Å": {"C30": "Si15 1.84, Si14 1.85, Si46 1.85", "C31": "N224 1.64, Si16 1.88, Si15 1.88, Si47 1.91", "N223": "N224 1.15", "N224": "N223 1.15, C31 1.64"}, "loewdin_charges_e": {"C30": -0.78, "C31": -0.69, "N223": -0.04, "N224": 0.06, "mean of all atoms": 0.04}, "moments_muB": {"cell": 0.0, "C30": -0.6, "N223": 0.46, "C31": 0.21, "N224": 0.19}, "gap_eV": {"r²SCAN+rVV10": 0.63, "HSE06-D3(BJ)": 1.44}, "dipole_e_Å": -2.57}, {"state": "intermediate 1", "is": "a minimum", "energy_eV": 0.26, "lengths_Å": {"N223–C30": 3.91, "N224–C31": 1.34}, "stiff_vibrations_per_cm": [2146, 2164, 2197, 2223], "bonded_neighbours_Å": {"C30": "Si15 1.77, Si46 1.81, Si14 1.82", "C31": "N224 1.34, Si16 1.96, Si47 1.98, Si15 2.01", "N223": "N224 1.12", "N224": "N223 1.12, C31 1.34"}, "loewdin_charges_e": {"C30": -1.09, "C31": -0.6, "N223": 0.06, "N224": 0.34, "mean of all atoms": 0.04}, "gap_eV": {"r²SCAN+rVV10": 1.71, "HSE06-D3(BJ)": 2.49}, "dipole_e_Å": -2.42}, {"state": "saddle 2", "is": "a saddle", "energy_eV": 0.87, "lengths_Å": {"N223–C30": 2.16, "N224–C31": 1.47}, "imaginary_wavenumber_per_cm": 83, "stiff_vibrations_per_cm": [1727, 2177, 2187, 2196], "bonded_neighbours_Å": {"C30": "Si15 1.82, Si14 1.86, Si46 1.86", "C31": "N224 1.47, Si15 1.91, Si16 1.91, Si47 1.94", "N223": "N224 1.18", "N224": "N223 1.18, C31 1.47"}, "loewdin_charges_e": {"C30": -0.86, "C31": -0.64, "N223": 0.0, "N224": 0.09, "mean of all atoms": 0.04}, "gap_eV": {"r²SCAN+rVV10": 2.61, "HSE06-D3(BJ)": 3.3}, "dipole_e_Å": -2.49}, {"state": "the path's end", "is": "a minimum", "energy_eV": 0.69, "lengths_Å": {"N223–C30": 1.54, "N224–C31": 1.54}, "stiff_vibrations_per_cm": [1394, 2187, 2189, 2199], "bonded_neighbours_Å": {"C30": "N223 1.54, Si15 1.86, Si46 1.92, Si14 1.92", "C31": "N224 1.54, Si15 1.86, Si47 1.92, Si16 1.92", "N223": "N224 1.25, C30 1.54", "N224": "N223 1.25, C31 1.54"}, "loewdin_charges_e": {"C30": -0.68, "C31": -0.68, "N223": -0.05, "N224": -0.05, "mean of all atoms": 0.04}, "gap_eV": {"r²SCAN+rVV10": 2.54, "HSE06-D3(BJ)": 3.56}, "dipole_e_Å": -2.54}]}, "structures": {"about": "Positions in Å of the reacting groups and the atoms that hold them, with the vacuum along +z. The slab is periodic in its plane, so two bonded atoms may be printed a cell apart. The minima and saddles are r²SCAN+rVV10's.", "the path's start": "Si14 3.06 8.78 12.76; Si15 6.15 8.79 12.77; Si16 9.24 8.78 12.76; C30 4.61 9.51 12.06; C31 7.69 9.50 12.06; Si46 4.61 9.75 10.23; Si47 7.69 9.75 10.23; N223 8.42 12.09 14.54; N224 7.36 11.86 14.46", "saddle 1": "Si14 3.06 8.78 12.76; Si15 6.14 8.74 12.77; Si16 9.25 8.72 12.77; C30 4.62 9.49 12.07; C31 7.70 9.59 12.15; Si46 4.61 9.75 10.24; Si47 7.69 9.76 10.25; N223 8.19 11.28 13.90; N224 7.60 11.03 12.94", "saddle 2": "Si14 3.13 8.83 12.78; Si15 6.09 8.56 12.74; Si16 9.23 8.78 12.78; C30 4.71 9.58 12.14; C31 7.60 9.57 12.17; Si46 4.63 9.75 10.29; Si47 7.67 9.75 10.24; N223 5.98 11.06 13.07; N224 7.11 10.77 12.86", "the path's end": "Si14 3.13 8.84 12.79; Si15 6.15 8.47 12.73; Si16 9.17 8.84 12.79; C30 4.79 9.59 12.16; C31 7.51 9.59 12.16; Si46 4.65 9.74 10.25; Si47 7.65 9.74 10.25; N223 5.52 10.79 12.79; N224 6.78 10.79 12.78"}, "notes_on_the_results": {"doubts": ["The total spin changes between the path's start and saddle 1. The crossing between the spin states wasn't calculated, and may lie higher or slow the step.", "The program warned of the electronic state or energy of saddle 1 (cancelled moments)."]}, "run_times": ["relaxations with the learned potential PET-MAD and D3(BJ) (222 atoms): 36 s on 8 vCPUs (Intel Xeon).", "r²SCAN+rVV10 relaxation in our DFT code, with the learned potential PET-MAD choosing the steps, 6 runs (222 to 224 atoms): 77 to 550 s each on 16 vCPUs (AMD EPYC).", "r²SCAN+rVV10 single point in our DFT code, with a search for lower electronic states, 11 runs (222 to 224 atoms): 279 to 564 s each on 16 vCPUs (AMD EPYC, Intel Xeon).", "search for the step's paths with the learned potential PET-MAD and D3(BJ) (224 atoms): 4,066 s on 16 vCPUs (AMD EPYC).", "r²SCAN+rVV10 relaxation of a molecule in our DFT code, with the learned potential PET-MAD choosing the steps (2 atoms): 23 s on 8 vCPUs (AMD EPYC).", "r²SCAN+rVV10 single point of a molecule in our DFT code, with a search for lower electronic states (2 atoms): 21 s on 8 vCPUs (AMD EPYC).", "r²SCAN+rVV10 search for saddles and their ends in our DFT code, with the learned potential PET-MAD choosing the steps (224 atoms): 6,900 s on 16 vCPUs (AMD EPYC).", "rev-vdW-DF2 single point of a molecule in our DFT code, with a search for lower electronic states (2 atoms): 19 s on 8 vCPUs (AMD EPYC).", "RPBE single point of a molecule in our DFT code, with a search for lower electronic states (2 atoms): 11 s on 8 vCPUs (AMD EPYC).", "HSE06-D3(BJ) single point of a molecule in our DFT code, with a search for lower electronic states (2 atoms): 18 s on 8 vCPUs (AMD EPYC).", "rev-vdW-DF2 single point in our DFT code, with a search for lower electronic states, 2 runs (222 to 224 atoms): 128 to 195 s each on 16 vCPUs (AMD EPYC).", "RPBE single point in our DFT code, with a search for lower electronic states, 2 runs (222 to 224 atoms): 129 to 178 s each on 16 vCPUs (AMD EPYC).", "HSE06-D3(BJ) single point in our DFT code, with a search for lower electronic states, 2 runs (222 to 224 atoms): 24 to 53 s each on one H200.", "rev-vdW-DF2 single points on 4 structures in our DFT code, with a search for lower electronic states (224 atoms): 849 s on 16 vCPUs (AMD EPYC).", "RPBE single points on 4 structures in our DFT code, with a search for lower electronic states (224 atoms): 625 s on 16 vCPUs (AMD EPYC).", "HSE06-D3(BJ) single points on 4 structures in our DFT code, with a search for lower electronic states (224 atoms): 101 s on one H200.", "r²SCAN+rVV10 force constants by finite differences in our DFT code, 6 runs (222 to 224 atoms): 1,554 to 3,555 s each on 16 vCPUs (AMD EPYC, Intel Xeon).", "r²SCAN+rVV10 force constants by finite differences in our DFT code (2 atoms): 45 s on 8 vCPUs (AMD EPYC).", "ωB97M-V single point in our DFT code, with a search for lower electronic states (224 atoms): 81 s on one H200."]}